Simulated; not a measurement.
{"formula": "HgBeSe2", "space_group": "I-42d", "property": "orbital make-up of the electronic states", "method": {"name": "r²SCAN, with Löwdin's projections of the states", "program": "our DFT code", "known_error": "In our tests on 61 crystals, our DFT code and VASP agreed within 0.05 eV on a centre and 1 point on a share nine times in ten, but another choice of orbitals often changes a share by 10 to 60% of itself, and typically moves a centre by 0.1 eV, or by 0.3 for an early metal's d and 0.7 for a metal's p."}, "notes": ["Our DFT code projects the states on free atoms' orbitals, made orthogonal by Löwdin's method, and our own script averages over energy, so counts and shares are approximate.", "A shell's centre is the mean energy of the middle 80% of its filled states, over all its element's atoms, and its marks are the means around their 10% and 90% points. Its count includes its share of the bonds, so a formally empty shell has one too.", "Energies are from the valence-band top, and states are counted down to −17 eV. A shell may have gaps between its marks, so its centre is a mean and needn't be a level. Weight in a distant band can pull a mark far out, and the centre too.", "The shares of the highest filled and the lowest empty state are means over any states that are degenerate with them. Those within 0.3 eV can differ, since a flatter band nearby can outweigh that state.", "These states are calculated without spin–orbit coupling, which would split Hg 5d and Se 4p.", "The remaining notes are on the crystal's structure and ground state.", "The gap in r²SCAN is typically 20 to 30% too narrow, by our tests."], "caution": "Some of these results are doubtful; see the notes after them.", "values": {"filled_shells": {"Hg 5d": {"electrons_per_atom": 10.0, "centre_eV": -6.46, "lower_mark_eV": -6.8, "upper_mark_eV": -5.2}, "Se 4p": {"electrons_per_atom": 4.6, "centre_eV": -2.56, "lower_mark_eV": -5.6, "upper_mark_eV": -0.6}}, "shares_within_0.3_eV_of_the_valence_band_top_percent": {"Se 4p": 89, "Hg 5d": 7, "the rest": 5}, "shares_within_0.3_eV_of_the_conduction_band_bottom_percent": {"Se 4p": 26, "the rest": 74}, "shares_of_the_highest_filled_state_percent": {"Se 4p": 90, "Hg 5d": 7, "the rest": 3}, "shares_of_the_lowest_empty_state_percent": {"Se 4p": 18, "the rest": 82}}, "structure": {"cell": {"a": 5.743, "c": 10.849}, "sites": [["Hg", "4a", 0, 0, 0], ["Be", "4b", 0, 0, 0.5], ["Se", "8d", 0.3128, 0.25, 0.125]], "relaxed_in": "r²SCAN", "starting_structure": "a calculated one from the Alexandria database"}, "ground_state": {"method": "r²SCAN", "program": "our DFT code", "energy_above_hull_meV_per_atom": 30, "magnetic_order": "none"}, "notes_on_the_results": {"notes": ["The rest of the states lies in shells that aren't named, such as most elements' outer s, or in no orbital, as between the atoms. At the conduction-band bottom it is so large that the named shells are a poor description. Most metals' empty p shells aren't projected on, so their neighbours' counts and shares take in part of that weight."]}, "run_times": {"this_property": ["Our DFT code, r²SCAN single point with density of states (8 atoms, 5×5×5 k-mesh, 11×11×11 k-mesh for the density of states): 9 s on 16 vCPUs (AMD EPYC)."]}}